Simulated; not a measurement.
{"material": "C2/m Sr₂Ru₃O₁₀(100) on P-6m2 MoP(0001)", "family": "joints between two conductors", "design": {"substrate": "MoP", "film": "Sr2Ru3O10", "fit": 1}, "method": "One abrupt interface between two stoichiometric slabs in vacuum, at 0 K, with the film strained to the substrate. Indices are on the axes of each space group's standard setting. Each crystal was relaxed beforehand in r²SCAN+rVV10 in VASP. The learned potential PET-MAD ranked its faces and endings, and with D3 chose the arrangement, and but for magnetic metals and some other magnets set the film's thinning and inner displacements and each slab's far face, which DFT holds as they are. r²SCAN+rVV10 in our DFT code (PAW, 480 eV, dipole correction) relaxed up to 6 Å on each side of the interface, and the same atoms of each slab alone, for up to three pairs of endings. The values are those of the pair with the highest work of separation less the cost of its two cuts, which is the potential's less what the bare slabs gain in DFT.", "check_against_measurements": {"summary": "The works were compared with published values for 30 pairs. The 6 pairs of solid elements, whose values rest on estimated surface energies, were 0.27 J/m² off (root mean square), but the 24 of a metal on a carbide, nitride or boride, mostly measured as liquid drops and then raised by 28% (the median by which the solid metals' calculated surface energies exceed their liquids' measured surface tensions), were 1.3 J/m² too high on average, and their differences hardly beat predicting none (1.15 against 1.26 J/m²). The work functions of 41 faces, nearly all of elements, were 0.31 eV off, and 0.11 eV too low on average. Works between other compounds, and the distance, are unchecked. About a fifth of the library was added after this comparison: most of its magnets, ordered alloys and semimetals, every crystal of over 24 atoms, and those with Pr, Nd or a noble gas.", "properties": {"work of separation": {"bar": "missed, with an error in a change of 1.18 J/m², against a bar of 0.45 and 1.44 for predicting no change", "least_change_taken_as_resolved": "1.45 J/m²"}, "contact potential": {"bar": "missed, with an error in a change of 0.41 eV, against a bar of 0.30 and 0.82 for predicting no change", "least_change_taken_as_resolved": "0.45 eV"}}}, "warnings": ["Nothing tests how far the two crystals would react in time, or whether this interface could be grown. Other faces, endings or oxygen contents can give very different values."], "substrate": {"formula": "MoP", "space_group": "P-6m2", "lattice_lengths_A": [3.229, 3.229, 3.18], "face": "(0001)", "cells_in_the_ending": 1, "outer_planes_before_relaxing": "Mo, P at 1.6 Å", "on_the_relaxed_bare_face": "each element's outermost atom lies at a depth of 0.0 Å for Mo and 1.4 Å for P", "bare_work_function_eV": 4.24}, "film": {"formula": "Sr2Ru3O10", "space_group": "C2/m", "lattice_lengths_A": [11.014, 5.528, 6.541], "face": "(100)", "cells_in_the_ending": 1, "outer_planes_before_relaxing": "SrO, O₂ at 0.5 Å, Ru₃O₄ at 1.9 Å", "on_the_relaxed_bare_face": "each element's outermost atom lies at a depth of 0.0 Å for O, 0.1 Å for Sr and 1.7 Å for Ru", "note": "The lattice lengths are the unstrained crystal's, and the bare levels the strained film's.", "bare_work_function_eV": 4.03}, "fit": "1 cell of Sr₂Ru₃O₁₀(100) on 4 of MoP(0001), with [010] along [1-100], in 36.1 Å² and 77 atoms; the film is strained by +1.2% and −1.3% in the plane and −0.1% along its normal", "values": {"work_of_separation_J_per_m2": 2.81, "shortest_distance_across_A": 1.78, "contact_potential_eV": -0.21}, "standard_errors": {}, "definitions": {"work_of_separation_J_per_m2": "The energy to part the interface into two relaxed slabs, with the film still strained.", "shortest_distance_across_A": "The shortest distance between an atom of the substrate and one of the film.", "contact_potential_eV": "The film's work function less the substrate's, on the bare faces that join."}, "search": ["the learned potential PET-MAD, with D3's dispersion, relaxed 32 placings of 2 pairs of endings, and has a work of separation of 3.11 J/m² for this one", "MoP ends, before relaxing and in one cell of its face, in Mo, P at 1.6 Å", "Sr₂Ru₃O₁₀ ends, before relaxing and in one cell of its face, in SrO, O₂ at 0.5 Å, Ru₃O₄ at 1.9 Å"], "other_endings": [], "bonding": "shortest distance across 1.78 Å (O–Mo, the film's atom first); contacts within 1.17 times their covalent radii and 0.7 Å of both atoms' shortest: O–Mo 11.1 per nm² at 1.78–2.31 Å", "structure": {"cell_A": [[0.0, 5.593, 0.0], [-6.458, 0.0, 0.0], [0.0, 0.0, 40.32]], "symbols": "P Mo P Mo P Mo P Mo P Mo P Mo P Mo P Mo P Mo P Mo P Mo P Mo P Mo P Mo P Mo P Mo Sr O O O O O Ru Ru Ru O O O O O Sr Sr O O O O O Ru Ru Ru O O O O O Sr Sr O O O O O Ru Ru Ru O O O O O Sr", "substrate_atoms": 32, "positions_from_the_learned_potential_A": [[-3.23, 1.86, 6.55], [-3.23, 5.59, 8.14], [-3.23, 1.86, 9.73], [-3.23, 0.0, 11.33], [-3.25, 1.85, 12.92], [-3.24, 0.01, 14.52], [-3.24, 1.92, 16.26], [-2.83, 0.07, 17.66], [-4.84, 4.66, 6.55], [-4.84, 2.79, 8.14], [-4.84, 4.66, 9.73], [-4.84, 2.8, 11.33], [-4.83, 4.66, 12.93], [-4.82, 2.81, 14.52], [-4.78, 4.74, 16.31], [-5.08, 2.82, 17.72], [-6.46, 1.86, 6.55], [-0.0, 5.59, 8.14], [-6.46, 1.86, 9.73], [0.0, 0.0, 11.33], [-6.45, 1.87, 12.92], [-6.43, 5.58, 14.48], [-0.03, 1.84, 16.02], [-0.23, 0.07, 17.56], [-1.61, 4.66, 6.55], [-1.62, 2.79, 8.14], [-1.61, 4.66, 9.73], [-1.61, 2.8, 11.33], [-1.62, 4.67, 12.92], [-1.65, 2.78, 14.47], [-1.6, 4.6, 16.03], [-1.46, 2.82, 17.69], [-2.92, 0.01, 33.63], [-2.91, 2.82, 33.77], [-5.49, 2.8, 33.51], [-5.48, 0.01, 33.32], [-1.16, 4.2, 32.3], [-1.16, 1.42, 32.3], [-2.44, 2.81, 32.05], [-5.66, 1.54, 32.08], [-5.66, 4.08, 32.08], [-3.75, 1.37, 31.77], [-3.75, 4.24, 31.76], [-5.88, 0.01, 30.94], [-5.83, 2.81, 30.62], [-2.3, 2.81, 30.24], [-1.92, 0.01, 30.2], [-4.3, 2.81, 28.59], [-3.86, 0.03, 28.59], [-0.49, 0.03, 28.19], [-0.43, 2.83, 27.93], [-2.48, 1.43, 26.85], [-2.47, 4.24, 26.84], [-3.77, 0.04, 26.74], [-0.55, 4.33, 26.74], [-0.53, 1.33, 26.74], [-5.07, 4.23, 26.63], [-5.07, 1.42, 26.63], [-0.66, 2.83, 25.54], [-0.59, 0.04, 25.29], [-3.69, 0.04, 24.89], [-3.25, 2.85, 24.88], [-5.72, 0.07, 23.34], [-5.22, 2.84, 23.39], [-1.67, 2.87, 22.64], [-1.64, 0.08, 22.34], [-3.68, 4.23, 21.53], [-3.68, 1.52, 21.49], [-5.01, 2.87, 21.62], [-1.77, 1.61, 21.16], [-1.77, 4.14, 21.17], [-6.28, 1.5, 21.15], [-6.28, 4.24, 21.18], [-1.96, 0.09, 19.59], [-1.77, 2.88, 19.59], [-4.75, 2.91, 19.47], [-4.75, 0.05, 20.01]], "relaxed_positions_A": [[-3.23, 1.86, 6.55], [-3.23, 5.59, 8.14], [-3.23, 1.86, 9.73], [-3.23, 0.0, 11.33], [-3.24, 1.87, 12.92], [-3.25, 0.0, 14.49], [-3.22, 1.84, 16.12], [-2.94, 0.01, 17.59], [-4.84, 4.66, 6.55], [-4.84, 2.79, 8.14], [-4.84, 4.66, 9.73], [-4.84, 2.8, 11.33], [-4.85, 4.66, 12.93], [-4.85, 2.81, 14.54], [-4.87, 4.76, 16.28], [-4.75, 2.83, 17.7], [-6.46, 1.86, 6.55], [-0.0, 5.59, 8.14], [-6.46, 1.86, 9.73], [0.0, 0.0, 11.33], [-6.44, 1.86, 12.92], [-6.44, 5.61, 14.5], [-0.0, 1.88, 16.22], [-0.34, 0.02, 17.62], [-1.61, 4.66, 6.55], [-1.62, 2.79, 8.14], [-1.61, 4.66, 9.73], [-1.61, 2.8, 11.33], [-1.61, 4.67, 12.92], [-1.61, 2.77, 14.48], [-1.61, 4.59, 16.01], [-1.7, 2.83, 17.64], [-2.78, -0.03, 33.61], [-2.77, 2.78, 33.75], [-5.35, 2.77, 33.49], [-5.35, -0.02, 33.3], [-1.02, 4.16, 32.28], [-1.02, 1.38, 32.28], [-2.3, 2.77, 32.03], [-5.52, 1.5, 32.07], [-5.52, 4.04, 32.07], [-3.61, 1.34, 31.75], [-3.62, 4.21, 31.75], [-5.74, -0.02, 30.92], [-5.69, 2.78, 30.6], [-2.16, 2.78, 30.22], [-1.78, -0.03, 30.18], [-4.16, 2.78, 28.58], [-3.72, -0.01, 28.57], [-0.35, -0.01, 28.17], [-0.29, 2.8, 27.91], [-2.34, 1.39, 26.83], [-2.33, 4.21, 26.82], [-3.63, 0.0, 26.72], [-0.41, 4.3, 26.72], [-0.39, 1.3, 26.72], [-4.93, 4.2, 26.62], [-4.93, 1.39, 26.61], [-0.52, 2.79, 25.53], [-0.45, 0.0, 25.27], [-3.55, 0.0, 24.88], [-3.11, 2.82, 24.87], [-5.59, 0.0, 23.32], [-5.05, 2.82, 23.38], [-1.65, 2.81, 22.62], [-1.56, 0.01, 22.32], [-3.6, 4.17, 21.4], [-3.6, 1.43, 21.41], [-4.9, 2.8, 21.6], [-1.69, 1.54, 21.14], [-1.69, 4.07, 21.14], [-6.2, 1.43, 21.25], [-6.19, 4.17, 21.23], [-1.73, 0.03, 19.46], [-1.7, 2.82, 19.59], [-4.8, 2.77, 19.48], [-4.78, 0.01, 19.97]], "largest_force_eV_per_A": 0.045}, "run_times": ["structure search with the learned potential PET-MAD and D3 (77 atoms): 234 s on 16 vCPUs (AMD EPYC).", "r²SCAN+rVV10 relaxation of a slab in our DFT code, 3 runs (32 to 77 atoms): 31 to 607 s each on 16 vCPUs (AMD EPYC).", "r²SCAN+rVV10 single point of a slab in our DFT code, 3 runs (32 to 77 atoms): 14 to 139 s each on 16 vCPUs (AMD EPYC)."]}